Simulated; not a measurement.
{"formula": "BaSr5Au4", "space_group": "C2/m", "property": "Mössbauer parameters", "of": {"nucleus": "197Au"}, "method": {"name": "r²SCAN", "program": "dft", "known_error": "Those of linear gold(I) were 11 to 38% too small, and those of square-planar gold(III) up to 1.9 mm/s off, most of all where the measured one is near zero."}, "notes": ["Spin–orbit coupling is left out, which can move the gradients at and beside Au. In our tests it moved some heavy elements' by next to nothing, and Bi's in Bi₂Se₃ by over half.", "Where the asymmetry is near 1, the signs and Vzz's axis say little.", "The line was fitted to shifts from −1.47 to +2.45 mm/s, so one outside that range may be further off."], "values": {"sites": {"Au1": {"isomer_shift_mm_per_s": null, "quadrupole_splitting_mm_per_s": 0.55, "Vzz_1e21_V_per_m2": 4.94, "asymmetry": 0.55, "Vzz_axis": "at 18° to its shortest bond (to Sr)"}, "Au2": {"isomer_shift_mm_per_s": null, "quadrupole_splitting_mm_per_s": -0.73, "Vzz_1e21_V_per_m2": -6.13, "asymmetry": 0.89, "Vzz_axis": "towards a neighbouring Sr"}}}, "structure": {"cell": {"a": 17.918, "b": 5.474, "c": 7.709, "beta": 114.92}, "sites": [["Ba", "2a", 0, 0, 0], ["Sr", "2c", 0, 0, 0.5], ["Sr", "4i", 0.3355, 0, 0.8217], ["Sr", "4i", 0.3345, 0, 0.3436], ["Au", "4i", 0.1691, 0, 0.4237], ["Au", "4i", 0.4935, 0, 0.2526]], "relaxed_in": "r²SCAN", "starting_structure": "a calculated one from the Alexandria database"}, "ground_state": {"method": "r²SCAN", "program": "dft", "energy_above_hull_meV_per_atom": 81, "magnetic_order": "none"}, "notes_on_the_results": {"notes": ["The parameters are for atoms at rest. Velocities are for the γ ray of 77.3 keV. The splitting has the sign of eQVzz, for the ground level's tabulated quadrupole moment Q of +547 mb (Stone, IAEA, INDC(NDS)-0833, 2021). A site's number counts its element's sites in the structure's order.", "At Au1 the isomer shift comes out as +6.92 mm/s.", "At Au2 the isomer shift comes out as +7.24 mm/s.", "By Löwdin's projections in the DFT code, Au1's d orbitals hold 9.69 electrons, and dxy + dx²−y² − (dxz + dyz)/2 − dz² is 0.00, with z along the axis of Vzz; Au2's d orbitals hold 9.70 electrons, and dxy + dx²−y² − (dxz + dyz)/2 − dz² is 0.00, with z along the axis of Vzz. These counts move charge from anions to cations, so they compare only between sites with like neighbours, and to about 0.03 electron. A positive imbalance makes Vzz more positive, but uneven p orbitals, which aren't counted, often outweigh it.", "The isomer shift is against a source in Pt, from the density at the nucleus by a straight line that is fitted to the measured shifts of 12 sites. It misses those by nearly a fifth of their range, so the shift isn't given as a value."]}, "run_times": {"this_property": ["r²SCAN single point with electric field gradients (10 atoms, 1,125 k-points): 98 s on 16 vCPUs (Intel Xeon).", "r²SCAN single point with electric field gradients on a coarser k-mesh as a check (10 atoms, 560 k-points): 3.2 min on 4 vCPUs (Intel Xeon).", "r²SCAN single point (10 atoms, 243 k-points): 10 s on 16 vCPUs (AMD EPYC).", "Together these used 42 vCPU-minutes."]}}